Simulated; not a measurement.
{"step": "the O vacancy + H₂ → 2 H on its cations", "site": "a vacancy of O", "place": "5.8 Å into the amorphous Al₂O₃ from interface 1, the upper cation-terminated (001) face of In₀.₅Ga₀.₅As under Al₂O₃", "stack": "Al₂O₃ on cation-terminated In₀.₅Ga₀.₅As(001)", "series": ["the reactions of one O vacancy (at O131, a vacancy of O) in a stack of Al₂O₃ on cation-terminated In₀.₅Ga₀.₅As(001), by the reagent", "the step the O vacancy + H₂ → 2 H on its cations, at the O vacancy of amorphous Al₂O₃ in a stack of Al₂O₃ on cation-terminated In₀.₅Ga₀.₅As(001), by its depth at interface 1, the upper cation-terminated (001) face of In₀.₅Ga₀.₅As under Al₂O₃"], "model": "The clean cell has 262 atoms and is 11.8 × 11.7 Å in the plane. It repeats 19 Å of In₀.₅Ga₀.₅As and 13 Å of amorphous Al₂O₃, with no vacuum. The cell is a periodic stack of 19 Å of In₀.₅Ga₀.₅As(001), at its own r²SCAN lattice in the plane, and 13 Å of amorphous Al₂O₃, of about 3.2 g/cm³. The alloy is ordered, with In and Ga in alternate planes that are normal to the interface. The channel's two faces have 19 In–O, 14 Ga–O and 2 Ga–H bonds. The film has just enough oxygen to close every shell. The learned potentials NEP89 and PET-MAD melted the film and cooled it over about 140 ps, with restraints that kept the faces' chosen bonds, the layers and a small dipole, and kept it from crystallising. It was chosen from several such quenches for a clean gap and a weak field in the channel, in r²SCAN. r²SCAN made and undid 12 defects in it, to let it settle, and relaxed its atoms and its period. A real interface has many local structures, and this is only one model. The disorder of so small a cell leaves a built-in field of about 0.5 V/nm in the film, in HSE06, which shifts its levels with depth.", "method": "Plane-wave PAW DFT in our DFT code, with waves that fade out about a cutoff of 510 eV and end at 561, the one k-point (¼, ¼, ¼) and 0.01 eV of Gaussian smearing. A model of springs sketched routes for this step, with its possible partners and the sides from which they meet. A learned potential followed those, and proposed 2 routes. The meta-GGA r²SCAN took a single point at each one's top, and relaxed the ends of the lowest 1, with all atoms free in a fixed lattice. It ran a climbing-image nudged elastic band of five inner images on 1 of them. The screened hybrid HSE06 then relaxed that route's ends and band again. The values in the double range-separated hybrid HISS are single points on HSE06's structures. The values in r²SCAN+rVV10 and the GGA RPBE are single points on r²SCAN's structures. The periodic images of each stage's fitted dipole are removed by this study's own model of layered dielectrics. Every functional's start, top and end were solved with a search for lower electronic states. This is one step at one site of one model, and another mechanism can be lower. The energies have no vibrations, tunnelling or temperature.", "known_errors": "Against 10 measured activation energies of H₂'s reaction with dangling bonds and of the H's loss, with zero-point terms, HSE06 was 0.35 eV off on average (16% of their size). That missed our marks, but beat predicting no change between like cases. The others' mean misses were: HISS 0.36 eV (17%), r²SCAN 0.39 eV (18%). At the Si and Ge of a channel, its barriers counted from H₂ in the gas were on average 0.33 eV too low (21%), and its energies to free an H atom 0.48 eV too high (18%). Some of the measured barriers count from H₂ dissolved in the oxide, which could move that first error by 0.1 eV (6%) either way. Those are all in Si, SiGe, SiC or SiO₂, and no other material's, passivant's or step's energy was checked. In 162 cases drawn at random, a wider search from another seed found a top over 0.1 eV lower in r²SCAN for 11, by up to 1.05 eV (65% of its barrier). In 124 cases, VASP's r²SCAN barrier on the same structures differed by 0.01 eV on average (0.9%). A site alone was relaxed once from the clean stack's structure, with no search for lower forms. ", "notes": ["In r²SCAN the start's H₂ is stretched, so it is bound to the site and not free.", "The two paths differ in whether O165–Al213 changes, so some of the functionals' spread may come from that."], "conventions": "The reaction energy is the end's less the start's. Each is this route's own local minimum, with the reactants or the products side by side, and their lowest form can lie well under it. Atoms keep their numbers in the clean stack, but for added ones and the site's own H, which follow those, and z runs across the layers. Each near atom is given in one periodic image, so a bond may cross the cell's edge. An IAO charge is an atom's charge in our DFT code's intrinsic atomic orbitals.", "bonds_in_HSE06": {"broken": ["O132–Al244", "Al152–Al181", "H263–H264"], "formed": ["O132–Al152", "Al151–H264", "O165–Al213", "Al181–H263", "Al195–H264"]}, "barrier_eV": {"HSE06": 0.1, "HISS": 0.16, "r²SCAN": 0.04, "r²SCAN+rVV10": 0.04, "RPBE": 0.07}, "reverse_barrier_eV": {"HSE06": 1.97, "HISS": 2.21, "r²SCAN": 2.0, "r²SCAN+rVV10": 1.98, "RPBE": 1.67}, "reaction_energy_eV": {"HSE06": -1.87, "HISS": -2.06, "r²SCAN": -1.95, "r²SCAN+rVV10": -1.94, "RPBE": -1.6}, "eV over the neutral site alone and H₂ in the gas": {"start": {"HISS": 0.94, "r²SCAN": 0.93, "r²SCAN+rVV10": 0.83, "RPBE": 1.26}, "end": {"HSE06": -0.9, "HISS": -1.12, "r²SCAN": -1.02, "r²SCAN+rVV10": -1.11, "RPBE": -0.34}}, "agreement_of_the_functionals": {"spread_of_the_barrier": "0.12 eV, or 120% of HSE06's barrier", "all_give_the_reaction_energy_one_sign": true}, "paths": {"HSE06": {"distance_along_it_angstrom": [0.0, 0.72, 1.22, 1.75, 2.19, 2.73, 3.19], "uncorrected_energy_eV": [0.0, 0.1, -0.55, -1.35, -1.64, -1.84, -1.87], "lengths_angstrom": {"O132–Al152": [2.81, 2.72, 2.62, 2.39, 2.0, 1.85, 1.83], "O132–Al244": [2.0, 2.02, 2.04, 2.09, 2.25, 2.56, 2.7], "Al151–H264": [2.37, 1.88, 1.73, 1.67, 1.66, 1.65, 1.65], "Al152–Al181": [2.56, 2.65, 2.79, 3.02, 3.28, 3.46, 3.52], "Al152–H263": [2.35, 2.09, 1.92, 1.85, 2.08, 2.36, 2.5], "O165–Al213": [2.53, 2.36, 2.36, 2.29, 2.2, 2.15, 2.14], "Al181–H263": [2.47, 2.16, 1.82, 1.63, 1.61, 1.61, 1.61], "Al195–H264": [2.24, 2.22, 2.02, 1.84, 1.81, 1.8, 1.79], "H263–H264": [0.77, 0.92, 1.44, 1.94, 2.03, 2.05, 2.05]}}, "r²SCAN": {"distance_along_it_angstrom": [0.0, 0.55, 1.04, 1.6, 2.1, 2.61, 3.12], "uncorrected_energy_eV": [0.0, 0.04, -0.46, -1.39, -1.72, -1.9, -1.95], "lengths_angstrom": {"O132–Al152": [2.8, 2.74, 2.65, 2.44, 1.99, 1.85, 1.83], "O132–Al244": [2.0, 2.01, 2.04, 2.08, 2.25, 2.54, 2.71], "Al151–H264": [2.27, 1.9, 1.73, 1.67, 1.66, 1.65, 1.65], "Al152–Al181": [2.57, 2.63, 2.77, 2.99, 3.27, 3.45, 3.52], "Al152–H263": [2.32, 2.12, 1.93, 1.85, 2.06, 2.34, 2.52], "Al181–H263": [2.46, 2.22, 1.87, 1.64, 1.61, 1.6, 1.61], "Al195–H264": [2.23, 2.21, 2.05, 1.84, 1.8, 1.79, 1.79], "H263–H264": [0.78, 0.89, 1.36, 1.92, 2.06, 2.06, 2.06]}}}, "hydrogen's_vibrations_in_r²SCAN": {"moving_atoms_with_all_others_held": ["H263", "H264"], "harmonic_modes_per_cm": {"start": [492, 636, 663, 831, 1150, 3664], "top": [200, 797, 896, 1195, 1412, 2262], "end": [707, 817, 1055, 1365, 1728, 1906], "H₂ in the gas": [4437]}, "note": "The top's unstable mode needs atoms that are held here, so it isn't among these, and the top's zero-point term keeps a mode too many.", "zero_point_energy_to_add_eV": {"barrier": {"H": -0.042, "D": -0.03}, "top_over_H₂_in_the_gas": {"H": 0.14, "D": 0.1}, "reverse_barrier": {"H": -0.051, "D": -0.036}, "reaction_energy": {"H": 0.009, "D": 0.006}}}, "rates": {"about": "Estimates as (kT/h) exp(−barrier/kT), with any zero-point term above, and with no entropy or tunnelling. They are for atoms that already lie as at that end, so the supply of a reactant isn't in them. A barrier under 0.15 eV has none, nor has a path with no top between its ends, or an end that is held or that lies over a dip. The isotope ratio is from the harmonic partition functions of the modes above. An error of 0.1 eV is a factor of 18 at 125 °C, and of 6 at 400 °C.", "reverse at 125 °C": {"log10_per_second": {"HSE06": -11.4, "HISS": -14.4, "r²SCAN": -11.8, "r²SCAN+rVV10": -11.5, "RPBE": -7.6}, "spread_in_decades": 6.8, "rate_over_that_with_D_for_every_moving_H": 1.3}, "reverse at 400 °C": {"log10_per_second": {"HSE06": -1.2, "HISS": -3.0, "r²SCAN": -1.4, "r²SCAN+rVV10": -1.3, "RPBE": 1.0}, "spread_in_decades": 4.0, "rate_over_that_with_D_for_every_moving_H": 1.1}}, "electrons_in_HSE06": {"gap of In₀.₅Ga₀.₅As, eV": 0.52, "start": {"iao_charges": {"H263": 0.03, "H264": 0.01, "Al181": 0.9, "Al151": 1.28}, "localised orbitals over the valence edge of In₀.₅Ga₀.₅As": [{"eV": -0.12, "spin": "both", "filling": 1.0, "largest_shares": {"Al181": 0.25, "Al152": 0.2, "H263": 0.11, "O204": 0.07}}]}, "top": {"iao_charges": {"H263": 0.04, "H264": -0.14, "Al181": 0.95, "Al151": 1.25, "Al152": 1.06}, "localised orbitals over the valence edge of In₀.₅Ga₀.₅As": [{"eV": -0.19, "spin": "both", "filling": 1.0, "largest_shares": {"Al181": 0.18, "H264": 0.17, "H263": 0.17, "Al152": 0.13}}]}, "end": {"iao_charges": {"H263": -0.26, "H264": -0.26, "Al181": 1.22, "Al151": 1.13, "Al152": 1.34}, "localised orbitals over the valence edge of In₀.₅Ga₀.₅As": [{"eV": -1.6, "spin": "both", "filling": 1.0, "largest_shares": {"H264": 0.25, "O164": 0.09, "O185": 0.07, "H263": 0.06}}]}}, "ends_in_HSE06": {"start": [{"atom": "H263", "bonds_angstrom": {"H264": 0.771}}, {"atom": "H264", "bonds_angstrom": {"H263": 0.771}}, {"atom": "Al181", "bonds_angstrom": {"O136": 1.769, "O259": 1.81, "O155": 1.844, "Al152": 2.565}, "bond_angles_degrees": [88.0, 97.7, 98.7, 107.6, 119.4, 137.4]}, {"atom": "Al151", "bonds_angstrom": {"O185": 1.753, "O253": 1.769, "O129": 1.826, "O160": 1.849}, "bond_angles_degrees": [93.7, 96.4, 98.2, 99.6, 119.7, 151.7]}, {"atom": "Al152", "bonds_angstrom": {"O189": 1.753, "O160": 1.787, "O229": 1.814, "Al181": 2.565}, "bond_angles_degrees": [91.5, 101.8, 103.3, 106.0, 121.4, 129.1]}], "end": [{"atom": "H263", "bonds_angstrom": {"Al181": 1.605}}, {"atom": "H264", "bonds_angstrom": {"Al151": 1.654, "Al195": 1.795}, "bond_angles_degrees": [95.8]}, {"atom": "Al181", "bonds_angstrom": {"H263": 1.605, "O136": 1.731, "O259": 1.777, "O155": 1.839}, "bond_angles_degrees": [97.9, 98.0, 104.5, 113.3, 116.1, 121.3]}, {"atom": "Al151", "bonds_angstrom": {"H264": 1.654, "O185": 1.817, "O253": 1.821, "O129": 1.867, "O160": 1.96}}, {"atom": "Al152", "bonds_angstrom": {"O189": 1.71, "O160": 1.752, "O229": 1.819, "O132": 1.826}, "bond_angles_degrees": [95.3, 97.9, 101.5, 104.8, 120.9, 138.6]}]}, "near_atoms_in_HSE06_angstrom": {"start": {"H264": [0.07, -0.29, -0.35], "H263": [0.24, 0.45, -0.25], "Al151": [-0.23, 0.54, 1.85], "Al195": [-1.37, -1.77, 0.52], "O129": [1.47, -0.12, 1.76], "O164": [0.14, -2.4, -0.1], "O139": [-2.17, -0.84, -0.73], "O160": [-1.7, 1.35], "O185": [-0.95, -1.05, 2.02], "Al223": [1.6, -1.84, 0.84], "O182": [-0.12, -0.41, -2.63], "Al147": [1.61, -0.21, -2.15], "O203": [2.3, -1.18, -0.82], "Al152": [-1.01, 2.45, -0.14], "Al130": [-2.0, 0.17, -2.18], "Al181": [1.51, 2.55, -0.58], "O229": [-1.69, 1.91, -1.73], "O155": [2.26, 1.42, -1.84], "O253": [-0.02, 1.56, 3.27], "Al244": [-3.55, 1.32, 1.16], "O259": [3.02, 2.88, 0.37], "O204": [0.71, 4.06, 1.5], "O189": [-1.15, 4.19, -0.27], "Al237": [0.63, 3.17, 3.01], "O136": [1.22, 3.95, -1.62], "O165": [-0.06, -0.8, 4.45], "Al135": [-0.77, 0.75, 4.74], "Al170": [-2.47, 3.22, -2.66], "O132": [-3.53, 3.28, 0.79], "Al247": [2.68, 4.26, 1.64], "Al213": [1.94, -2.15, 5.2]}, "top, those over 0.1 Å from the start": {"H264": [0.0, 0.0, 0.0], "H263": [0.25, 0.88, -0.11], "O165": [0.04, -0.83, 4.48]}, "end, those over 0.1 Å from the start": {"H264": [-0.18, -0.1, 0.11], "H263": [0.42, 1.85, 0.25], "Al151": [-0.18, 0.55, 1.63], "Al195": [-1.24, -1.5, 0.5], "O139": [-2.34, -0.7, -0.66], "O160": [-1.87, 1.41, 1.11], "O185": [-0.98, -0.99, 2.17], "O182": [-0.16, -0.34, -2.5], "Al147": [1.57, -0.17, -2.04], "Al152": [-1.9, 2.78, 0.02], "Al130": [-2.02, 0.27, -2.1], "Al181": [1.58, 2.66, -0.51], "O229": [-1.82, 2.04, -1.64], "O155": [2.22, 1.47, -1.76], "O253": [0.01, 1.55, 3.14], "Al244": [-3.59, 0.91, 1.14], "O204": [0.82, 4.06, 1.45], "O189": [-1.06, 4.25, -0.22], "O165": [0.2, -0.82, 4.52], "Al135": [-0.65, 0.72, 4.63], "Al170": [-2.53, 3.27, -2.74], "O132": [-3.43, 3.55, 0.64], "Al213": [1.83, -2.03, 5.17]}}, "run_times": ["r²SCAN relaxation in our DFT code (262 atoms): 176 s on 16 vCPUs (AMD EPYC).", "r²SCAN single point with a search for lower states in our DFT code, 5 runs (261 to 263 atoms): 114 to 253 s each on 32 vCPUs (AMD EPYC, Intel Xeon).", "sketches of the reaction's routes from a model of springs: 4 s on 2 vCPUs (AMD EPYC).", "searches for saddles and their ends with a learned potential, and not DFT (263 atoms): 68 s on one shared H100.", "r²SCAN single point in our DFT code, 2 runs (263 atoms): 138 to 178 s each on 16 vCPUs (AMD EPYC 9755, Intel Xeon 6975P-C).", "r²SCAN relaxation of a reaction's end in our DFT code, 3 runs (261 to 263 atoms): 161 to 240 s each on 16 vCPUs (AMD EPYC, Intel Xeon).", "r²SCAN elastic band in our DFT code (263 atoms): 750 s on 32 vCPUs (AMD EPYC).", "HSE06 relaxation in our DFT code (262 atoms): 330 s on 32 vCPUs (AMD EPYC).", "HSE06 single point with a search for lower states in our DFT code (262 atoms): 55 s on one H200.", "HSE06 relaxation of a reaction's end in our DFT code, 3 runs (261 to 263 atoms): 393 to 767 s each on 32 vCPUs (Intel Xeon).", "HSE06 elastic band in our DFT code (263 atoms): 161 s on one H100.", "HSE06 single point with a search for lower states in our DFT code, 4 runs (261 to 263 atoms): 54 to 56 s each on one H100.", "HISS single point with a search for lower states in our DFT code, 5 runs (261 to 263 atoms): 69 to 83 s each on one H100.", "RPBE single point with a search for lower states in our DFT code, 5 runs (261 to 263 atoms): 88 to 134 s each on 32 vCPUs (AMD EPYC).", "r²SCAN+rVV10 single point with a search for lower states in our DFT code, 5 runs (261 to 263 atoms): 99 to 466 s each on 32 vCPUs (AMD EPYC, Intel Xeon).", "r²SCAN displacements of hydrogen in our DFT code, 3 runs (263 atoms): 578 to 1,033 s each on 16 vCPUs (AMD EPYC)."]}